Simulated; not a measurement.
{"series": "Ions by the loss of OiPr from M(NH2)(OiPr)2, in the gas", "what_changes": "the central atom, M", "about": "These values are gathered from the members' own records, and the series may have further members that aren't given here. A pair of members is compared in the methods that have both. The methods disagree on it if two put it in opposite orders, each by more than any stated margin, and it's otherwise too close to tell if one is within that margin. Signs are counted likewise. A percentage is null where the mean size is within the margin. Agreement between methods doesn't show that they're right.", "quantities": [{"quantity": "the threshold at 0 K of dissociative attachment, with the electron on what is lost, in eV", "methods_and_checks": ["A threshold is the least energy that an electron has to bring for the parts at rest, with no barrier or resonance calculated, and a negative one means that the step gives out energy. Single points in PySCF, in a triple-zeta basis with diffuse functions (quadruple zeta for CCSD(T)), on ωB97X-D3(BJ) structures, with a shared spin–orbit shift and, unless the value is vertical, zero-point energy. A member may never have been made. Each ion has the lowest form that any start reached. Other isomers weren't searched for, and may lie lower. Thresholds of attachment aren't checked against measurements."], "members": [{"member": "e⁻ + Sc(NH2)(OiPr)2 → Sc(NH2)(OiPr) + OiPr⁻", "ωB97M-V": 3.35, "PBE0-D3(BJ)": 3.25, "r²SCAN-D4": 3.23, "B2GP-PLYP-D3(BJ)": 3.4}, {"member": "e⁻ + Y(NH2)(OiPr)2 → Y(NH2)(OiPr) + OiPr⁻", "ωB97M-V": 3.22, "PBE0-D3(BJ)": 3.04, "r²SCAN-D4": 3.0, "B2GP-PLYP-D3(BJ)": 3.16}, {"member": "e⁻ + La(NH2)(OiPr)2 → La(NH2)(OiPr) + OiPr⁻", "ωB97M-V": 3.09, "PBE0-D3(BJ)": 2.92, "r²SCAN-D4": 2.84, "B2GP-PLYP-D3(BJ)": 3.0}], "agreement": {"margin": 0.05, "all methods": {"on_each_member's_sign": {"agree": 3, "disagree": 0}, "on_each_pair's_order": {"agree": 3, "disagree": 0}}, "PBE0-D3(BJ) against ωB97M-V": {"on_each_member's_sign": {"agree": 3, "disagree": 0}, "on_each_pair's_order": {"agree": 3, "disagree": 0}, "mean_difference": -0.15, "mean_absolute_difference_as_percent_of_the_mean_size": 4.7, "mean_absolute_difference_in_changes_between_members_as_percent_of_their_mean_size": 30.8}, "r²SCAN-D4 against ωB97M-V": {"on_each_member's_sign": {"agree": 3, "disagree": 0}, "on_each_pair's_order": {"agree": 3, "disagree": 0}, "mean_difference": -0.197, "mean_absolute_difference_as_percent_of_the_mean_size": 6.1, "mean_absolute_difference_in_changes_between_members_as_percent_of_their_mean_size": 50.0}, "B2GP-PLYP-D3(BJ) against ωB97M-V": {"on_each_member's_sign": {"agree": 3, "disagree": 0}, "on_each_pair's_order": {"agree": 3, "disagree": 0}, "mean_difference": -0.0333, "mean_absolute_difference_as_percent_of_the_mean_size": 2.1, "mean_absolute_difference_in_changes_between_members_as_percent_of_their_mean_size": 53.8}}}, {"quantity": "the threshold at 0 K of dissociative ionisation, in eV", "methods_and_checks": ["A threshold is the least energy that an electron has to bring for the parts at rest, with no barrier or resonance calculated, and a negative one means that the step gives out energy. Single points in PySCF, in a triple-zeta basis with diffuse functions (quadruple zeta for CCSD(T)), on ωB97X-D3(BJ) structures, with a shared spin–orbit shift and, unless the value is vertical, zero-point energy. A member may never have been made. Each ion has the lowest form that any start reached. Other isomers weren't searched for, and may lie lower. The check that follows covers only the members that are marked as within it. On 16 measured thresholds of dissociative ionisation (of halomethanes, three hydrides and three carbonyls), ωB97M-V is off by a mean of 0.25 eV (2.1%), which passes the limit of 3% that was set beforehand, as do its trends."], "members": [{"member": "e⁻ + Sc(NH2)(OiPr)2 → Sc(NH2)(OiPr)⁺ + OiPr + 2 e⁻", "ωB97M-V": 10.65, "PBE0-D3(BJ)": 10.48, "r²SCAN-D4": 10.39, "B2GP-PLYP-D3(BJ)": 10.81}, {"member": "e⁻ + Y(NH2)(OiPr)2 → Y(NH2)(OiPr)⁺ + OiPr + 2 e⁻", "ωB97M-V": 10.27, "PBE0-D3(BJ)": 10.04, "r²SCAN-D4": 9.99, "B2GP-PLYP-D3(BJ)": 10.33}, {"member": "e⁻ + La(NH2)(OiPr)2 → La(NH2)(OiPr)⁺ + OiPr + 2 e⁻", "ωB97M-V": 9.49, "PBE0-D3(BJ)": 9.3, "r²SCAN-D4": 9.23, "B2GP-PLYP-D3(BJ)": 9.55}], "agreement": {"margin": 0.05, "all methods": {"on_each_member's_sign": {"agree": 3, "disagree": 0}, "on_each_pair's_order": {"agree": 3, "disagree": 0}}, "PBE0-D3(BJ) against ωB97M-V": {"on_each_member's_sign": {"agree": 3, "disagree": 0}, "on_each_pair's_order": {"agree": 3, "disagree": 0}, "mean_difference": -0.197, "mean_absolute_difference_as_percent_of_the_mean_size": 1.9, "mean_absolute_difference_in_changes_between_members_as_percent_of_their_mean_size": 5.2}, "r²SCAN-D4 against ωB97M-V": {"on_each_member's_sign": {"agree": 3, "disagree": 0}, "on_each_pair's_order": {"agree": 3, "disagree": 0}, "mean_difference": -0.267, "mean_absolute_difference_as_percent_of_the_mean_size": 2.6, "mean_absolute_difference_in_changes_between_members_as_percent_of_their_mean_size": 1.7}, "B2GP-PLYP-D3(BJ) against ωB97M-V": {"on_each_member's_sign": {"agree": 3, "disagree": 0}, "on_each_pair's_order": {"agree": 3, "disagree": 0}, "mean_difference": 0.0933, "mean_absolute_difference_as_percent_of_the_mean_size": 0.9, "mean_absolute_difference_in_changes_between_members_as_percent_of_their_mean_size": 8.6}}}, {"quantity": "the threshold at 0 K of dissociative attachment, with the electron on what remains, in eV", "methods_and_checks": ["A threshold is the least energy that an electron has to bring for the parts at rest, with no barrier or resonance calculated, and a negative one means that the step gives out energy. Single points in PySCF, in a triple-zeta basis with diffuse functions (quadruple zeta for CCSD(T)), on ωB97X-D3(BJ) structures, with a shared spin–orbit shift and, unless the value is vertical, zero-point energy. A member may never have been made. Each ion has the lowest form that any start reached. Other isomers weren't searched for, and may lie lower. Thresholds of attachment aren't checked against measurements."], "members": [{"member": "e⁻ + Sc(NH2)(OiPr)2 → Sc(NH2)(OiPr)⁻ + OiPr", "ωB97M-V": 4.4, "PBE0-D3(BJ)": 4.32, "r²SCAN-D4": 4.4, "B2GP-PLYP-D3(BJ)": 4.53}, {"member": "e⁻ + Y(NH2)(OiPr)2 → Y(NH2)(OiPr)⁻ + OiPr", "ωB97M-V": 4.16, "PBE0-D3(BJ)": 3.98, "r²SCAN-D4": 4.06, "B2GP-PLYP-D3(BJ)": 4.18}, {"member": "e⁻ + La(NH2)(OiPr)2 → La(NH2)(OiPr)⁻ + OiPr", "ωB97M-V": 4.18, "PBE0-D3(BJ)": 3.99, "r²SCAN-D4": 4.06, "B2GP-PLYP-D3(BJ)": 4.15}], "agreement": {"margin": 0.05, "all methods": {"on_each_member's_sign": {"agree": 3, "disagree": 0}, "on_each_pair's_order": {"agree": 2, "disagree": 0, "too_close_to_tell": 1}}, "PBE0-D3(BJ) against ωB97M-V": {"on_each_member's_sign": {"agree": 3, "disagree": 0}, "on_each_pair's_order": {"agree": 2, "disagree": 0, "too_close_to_tell": 1}, "mean_difference": -0.15, "mean_absolute_difference_as_percent_of_the_mean_size": 3.5, "mean_absolute_difference_in_changes_between_members_as_percent_of_their_mean_size": 45.8}, "r²SCAN-D4 against ωB97M-V": {"on_each_member's_sign": {"agree": 3, "disagree": 0}, "on_each_pair's_order": {"agree": 2, "disagree": 0, "too_close_to_tell": 1}, "mean_difference": -0.0733, "mean_absolute_difference_as_percent_of_the_mean_size": 1.7, "mean_absolute_difference_in_changes_between_members_as_percent_of_their_mean_size": 50.0}, "B2GP-PLYP-D3(BJ) against ωB97M-V": {"on_each_member's_sign": {"agree": 3, "disagree": 0}, "on_each_pair's_order": {"agree": 2, "disagree": 0, "too_close_to_tell": 1}, "mean_difference": 0.04, "mean_absolute_difference_as_percent_of_the_mean_size": 1.4, "mean_absolute_difference_in_changes_between_members_as_percent_of_their_mean_size": 66.7}}}]}